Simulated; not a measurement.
{"formula": "TlAuCl3", "space_group": "C2/m", "property": "refractive index and optical absorption", "method": {"name": "r²SCAN+rVV10 by independent particles, moved to HSE06's gap, without excitons, local fields, phonons or spin–orbit coupling", "program": "dft", "known_error": "In our tests on 54 crystals with direct gaps over 1.2 eV, it missed the refractive index measured below the gap by 3% on average, while Abbe numbers were about a quarter too high, and absorption near the edge was often only half the measured."}, "notes": ["If p, d or f levels of Tl and Au form a band edge, spin–orbit coupling mixes them, which can brighten a weak or forbidden transition, though not one that parity forbids, and can shrink the spread between polarisations.", "The onsets share the error of HSE06's gap. In our tests on 150 semiconductors to which it gave 1 to 4 eV, HSE06 missed the measured gap by 0.3 eV on average, and was up to about 1 eV too narrow in ionic ones.", "In our tests on five halides of Tl or Pb, HSE06's gap with the coupling was 0.4 to 1.0 eV narrower than the measured one.", "Coordinates of k are in the reciprocal axes of the conventional cell."], "caution": "Some of these results are doubtful; see the notes after them.", "structure": {"cell": {"a": 11.693, "b": 6.636, "c": 7.014, "beta": 92.12}, "sites": [["Tl", "4i", 0.3484, 0, 0.2749], ["Au", "2a", 0, 0, 0], ["Au", "2c", 0, 0, 0.5], ["Cl", "4i", 0.1831, 0, 0.6248], ["Cl", "8j", 0.1196, 0.2455, 0.1259]], "relaxed_in": "r²SCAN+rVV10", "starting_structure": "a calculated one from the Alexandria database"}, "values": {"refractive_index_at_long_wavelengths": 2.16, "electronic_permittivity": 4.66, "refractive_index_at_589_nm": 2.49, "refractive_index_at_589_nm_by_polarisation": {"at 31° from c": 2.01, "along b": 2.62, "at 34° from a": 2.77}, "birefringence_at_long_wavelengths": 0.379, "birefringence_at_589_nm": 0.755, "abbe_number": null, "onset_of_direct_absorption_at_1_per_μm_eV": 2.14, "onset_above_band_gap_eV": 0.41, "onset_of_direct_absorption_at_10_per_μm_eV": 2.25, "direct_absorption_at_589_nm_per_μm": 0.55, "efficiency_of_an_ideal_solar_cell_0.5_μm_thick_by_direct_absorption_percent": 15.9}, "ground_state": {"method": "r²SCAN+rVV10", "program": "dft", "energy_above_hull_meV_per_atom": 25, "magnetic_order": "none"}, "notes_on_the_results": {"notes": ["Every transition is moved up by 0.84 eV, which makes the least direct gap 2.01 eV, as in HSE06. The band gap in HSE06 is 1.74 eV, and without phonons nothing is absorbed between the two.", "The transition across r²SCAN+rVV10's least direct gap, at the zone-boundary point k = (0.5, 0.5, 0), is forbidden or nearly so: its Kane energy 2|p|²/m is under 0.01 eV. The first transition at that point whose mean Kane energy is 1 eV or more lies 2.33 eV higher.", "Some polarisation reaches 1 per μm at 2.12 eV, and at 3.37 eV all of them do, a spread of 1.25 eV. The first polarisation lies nearly perpendicular to the ac plane and the last at 38° from c, 87° apart.", "Up to 9 eV, the mean ε₂, smoothed by 0.1 eV, has peaks of 1.9 at 2.4 eV, 1.9 at 4.3 eV, 5.3 at 6.8 eV and 5.8 at 7.4 eV.", "Light of 589 nm lies above the direct gap, so the index there is the real part of a complex one, which we haven't tested and which can change fast with the wavelength. The mean index doesn't rise from 656 nm to 486, where it is 2.33 and 2.15, so it has no Abbe number.", "Sunlight (AM1.5G) offers 21.5 mA/cm² above the band gap of 1.74 eV, of which a film 500 nm thick on a mirror, with no reflection at its front, absorbs 12.1 by direct transitions. With only the radiative loss of a perfect absorber with that gap, a film's efficiency would be 15.9%.", "Spin–orbit coupling, which is left out, narrows the least direct gap by 0.09 eV, and may move the onsets by as much.", "The remaining notes are on the crystal's structure and ground state.", "The crystal's relaxation began in space group P-1 with 10 atoms in the primitive cell, and ended within 0.03 Å of the higher symmetry of space group C2/m.", "Another structure of this formula, one built by analogy with a form of KAuCl₃, in space group P2_1/c, lies 18 meV per atom below the crystal.", "In our tests on compounds of Rh, Ir, Pd, Pt or Au with oxygen or a halogen, so narrow a gap in r²SCAN+rVV10 was typically 45 to 65% narrower than HSE06's, which may itself be too wide."]}, "run_times": {"this_property": ["HSE06 single point with band energies (10 atoms, 60 k-points, bands at 8 k-points): 27 s on 16 vCPUs (Intel Xeon).", "r²SCAN+rVV10 single point with independent-particle optics (10 atoms, 80 k-points, 102 bands, k·p interpolation between the k-points): 31 s on 16 vCPUs (Intel Xeon).", "r²SCAN+rVV10 single point with independent-particle optics (10 atoms, 80 k-points, 1 k-point for the optics, 16 empty bands): 19 s on 16 vCPUs (Intel Xeon).", "Together these used 21 vCPU-minutes."]}}